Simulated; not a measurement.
{"property": "capture of carriers at a defect's level", "host": "α-quartz SiO₂", "formula": "SiO2", "space_group": "P3_221", "defect": "Al on a site of Si next to an interstitial Cu", "symbol": "Al_Si–Cu_i", "level": "(-1/-2)", "method": "Every value is calculated by DFT, and not measured, in our plane-wave PAW DFT code. Each is under its method's name: the screened hybrid HSE06; DD-r²SCAN, which is r²SCAN with a share of 1/ε∞ = 0.417 of unscreened exact exchange; the middle-range hybrid HISS; or plain r²SCAN, whose gap is too narrow. The cell has 144 sites, on r²SCAN's lattice, with one mean-value k-point and smooth cutoffs centred on 510 eV (HSE06 and HISS) and 540 eV (DD-r²SCAN and r²SCAN). Each charge's start came from a search of many sites, shapes and spins in r²SCAN and HSE06, on an earlier build. HSE06 relaxed those starts. To find two states that a downhill path joins, one charge's structure is then given the other charge and relaxed. Each method relaxed both states at those spins, and followed each along the line through the minima, with closed shells kept unpolarised. Lower electronic states were searched for at both minima's structures, and not at the other points. The points take a looser SCF tolerance than the default, which moved a test's energy by under 0.2 meV. Where the carrier leaves its orbital on the defect, the difference of the two curves is extended as a straight line. Levels have Kumagai and Oba's correction (Phys. Rev. B 89, 195205), and count from that method's own band edges. The ions beyond the cell are added, as a second vibration that a point charge displaces, to the relaxation energies, Huang–Rhys factors, light, barriers and cross-sections. Cross-sections follow Alkauskas, Yan and Van de Walle (Phys. Rev. B 90, 075202), on each method's anharmonic curves. All take HSE06's electron–phonon coupling with the bands within 26 meV of the edge, uncorrected for the cell's charge, and a point charge's Sommerfeld factor at HSE06's harmonic mean mass. That analysis is by our own code. There is no spin–orbit coupling, dispersion term, vibrational entropy or narrowing of the gap by vibrations.", "lab_check": {"result": "This kind missed most of the marks that were set before it was compared with measurements. Only its levels passed. The figures are HSE06's, mostly for Si, Ge and GaN, and no gate oxide or silicon nitride was checked.", "levels": "Passed in HSE06 and DD-r²SCAN, and missed in the other two. 55 of 57 were found, and missed by 0.13 eV on average (10% of the gap), and by up to 0.67. DD-r²SCAN's missed by 0.13, HISS's by 0.18 and r²SCAN's by 0.28. Differences within a host missed by 0.14 eV, which is 90% of their mean size, though those over 0.2 eV had the right sign in 93% of pairs. The only three in oxides (Ga₂O₃ and ZnO) were all about 0.4 eV too shallow (34 to 71% of their depth). HSE06's gaps of GaN and AlN are 8% too narrow, and the other hybrids' 5 to 16% too wide. Oxides' gaps may be further off.", "relaxation_energies": "Missed. 20 were too large by 0.17 eV on average (53% of the measured mean), as an offset and not a factor, and the other hybrids' were larger still. In GaN about 0.07 eV of that comes from how the measured ones are defined. Changes within a host were good to 28%, and those over 0.1 eV had the right sign in 96% of pairs. Ten phonon energies were 37% too low, largely as they leave out the ions beyond the cell.", "light": "Missed. All 16 energies were too low, by 0.45 eV on average (17%; DD-r²SCAN's missed by 12% and HISS's by 11%) and by up to 1.3 in ZnO, though changes over 0.2 eV within a host all had the right sign. Ten widths in GaN were within 11% on average, but their order was unreliable.", "cross_sections": "Missed badly. 30 of 44 got a value. The 16 that release under three times their relaxation energy were off by a median factor of 10, and by up to 10⁵. The other 14 were off by a median factor of about 6,000, and by up to 10¹⁰ or more, nearly all too low, as were all 7 at attractive centres.", "barriers": "Missed. The cross-sections' own had a value for only 11, which missed by 0.02 eV on average, or as much as their size. Of the 16 classical barriers on the curves, 8 were under 0.1 eV, and the rest were 0.12 to 2.3 eV. So a high barrier or a small cross-section here doesn't show that the real capture is slow."}, "known_error": "A random sample, of 69 levels of 25 defects, was repeated in HSE06 in a cell about twice as large, at one k-point. In gaps over 2 eV the levels moved by 0.3% of the gap on average, the relaxation energies by 1.5% of their mean and the barriers by 5% of theirs. In narrower gaps those were 1.3%, 7% and 27%, the last mostly in a few cases. Cross-sections typically moved under twofold, but at worst by over 10⁵ (in Ge). By the later, fuller set of those repeats, about one in nine distances between the minima, and one in seven Huang–Rhys factors, moved by 10% or more. Searching 26 crossings in all coordinates changed their barriers by about 20% of their mean, and lowered 5 by over 0.1 eV. In a small cell, VASP's HSE06 repeated 172 sums of the two relaxation energies to 0.3% of their mean in the wider gaps, and to 0.5% in the narrower. In one more it ended in another electronic state, and was 55% higher. A barrier that rests on an extended curve is rough. Searching 61 defects again, with three times the random moves, found a lower state at 7 of their 183 stable charges (4%).", "definitions": "Q is the mass-weighted distance along the straight line from the higher charge's minimum (x = 0) to the lower's (x = 1). A charge's relaxation energy is its energy at the other's structure above its own minimum. Its phonon energy is from the cell's curvature along Q about that minimum, and its Huang–Rhys factor counts the phonons in its relaxation. A barrier on the curves is the least classical energy at which the two states meet, with the carrier at its band's edge. Tunnelling or a crossing off the line can make a real activation energy far lower, and a repulsive centre's field adds to it. Marcus's is (released − λ)²/4λ, for the mean relaxation energy λ, where the two are within twofold. A capture is inverted if it releases more than the final charge's relaxation energy. Light's energies are vertical ones, between the level and that band's edge. They're given where they lie in the gap and both charges keep the carrier on the defect, and don't show that it glows. A width is at half height, for a Gaussian. It takes one vibration along the line for all those in the cell, and so is narrower than they would give wherever soft and stiff ones both take part. A cross-section is for direct capture by many phonons alone, into one final structure, and is the coefficient over √(3kT/m), with the density-of-states mass. It leaves out capture through excited or hydrogen-like states, other vibrations, Auger capture and light, so a real one can be far larger. The carrier is taken to be in its band, though many oxides trap holes by themselves. A host's atom between the sites, with an empty site beside it, has sometimes just swung aside by about 1 Å, with its bonds whole. A small v is a vacancy.", "notes_with_values_in_HSE06_unless_they_name_another_method": ["Some of these results are doubtful; see the notes after them."], "band_gap_eV": {"HSE06": 7.82, "DD-r²SCAN": 10.58, "HISS": 8.97, "r²SCAN": 6.61}, "level_above_valence_band_eV": {"HSE06": 4.62, "DD-r²SCAN": 6.49, "HISS": 5.38, "r²SCAN": 3.79}, "distance_between_the_minima_u½Å": {"HSE06": 6.54, "DD-r²SCAN": 6.79, "HISS": 6.75, "r²SCAN": 6.26}, "longest_move_of_an_atom_Å": {"HSE06": 0.43, "DD-r²SCAN": 0.45, "HISS": 0.44, "r²SCAN": 0.43}, "part_of_each_relaxation_energy_from_ions_beyond_the_cell_eV": 0.33, "states": [{"charge": -1, "net_spin_μB": 1, "structure_in_HSE06": "One Si lies between the sites, with 4 O at 1.55 to 1.64 Å. One O lies between the sites, with 2 Si at 1.55 to 1.79 Å. One Cu lies between the sites, with 2 O at 1.97 to 2.12 Å and 1 Si at 2.37 Å. One Al lies on a 4-fold site of Si, with 4 O at 1.71 to 1.79 Å. A 4-fold site of Si is empty, 1.22 Å from the Si, 2.77 Å from the O and 1.74 Å from the Cu. A 2-fold site of O is empty, 2.80 Å from the Si, 4.34 Å from the O and 1.30 Å from the Cu. The two empty sites are 1.61 Å apart.", "relaxation_energy_eV": {"HSE06": 1.18, "DD-r²SCAN": 1.25, "HISS": 1.3, "r²SCAN": 1.11}, "phonon_energy_meV": {"HSE06": 18, "DD-r²SCAN": 19, "HISS": 18, "r²SCAN": 18}, "Huang_Rhys_factor": {"HSE06": 51.0, "DD-r²SCAN": 51.0, "HISS": 56.0, "r²SCAN": 45.0}}, {"charge": -2, "net_spin_μB": 0, "structure_in_HSE06": "One Si lies between the sites, with 4 O at 1.56 to 1.63 Å. One O lies between the sites, with 2 Si at 1.56 to 1.76 Å. One Cu lies 0.98 Å from a 2-fold site of O, with 1 O at 1.99 Å and 1 Si at 2.20 Å. One Al lies on a 4-fold site of Si, with 4 O at 1.71 to 1.77 Å. A 4-fold site of Si is empty, 1.28 Å from the Si, 2.84 Å from the O and 1.45 Å from the Cu.", "relaxation_energy_eV": {"HSE06": 1.37, "DD-r²SCAN": 1.4, "HISS": 1.47, "r²SCAN": 1.33}, "phonon_energy_meV": {"HSE06": 15, "DD-r²SCAN": 14, "HISS": 15, "r²SCAN": 15}, "Huang_Rhys_factor": {"HSE06": 71.0, "DD-r²SCAN": 77.0, "HISS": 77.0, "r²SCAN": 68.0}}], "electron_capture": {"reaction": "Al_Si–Cu_i(-1) + e⁻ → Al_Si–Cu_i(-2)", "centre": "repulsive", "energy_released_eV": {"HSE06": 3.21, "DD-r²SCAN": 4.09, "HISS": 3.59, "r²SCAN": 2.82}, "Marcus's_barrier_eV": {"HSE06": 0.73, "DD-r²SCAN": 1.44, "HISS": 0.87, "r²SCAN": 0.52}, "emitted_light_eV": {"HSE06": 1.83, "DD-r²SCAN": 2.69, "HISS": 2.12, "r²SCAN": 1.48}, "its_width_at_0_K_eV": {"HSE06": 0.55, "DD-r²SCAN": 0.55, "HISS": 0.56, "r²SCAN": 0.55}, "absorbed_light_that_frees_the_carrier_eV": {"HSE06": 4.39, "DD-r²SCAN": 5.34, "HISS": 4.89, "r²SCAN": 3.93}, "doubts_on_the_cross_section": "A point charge overstates the repulsion of so heavy or weakly screened a carrier.", "direct_multiphonon_cross_section_at_300_K_cm²": {"HSE06": "under 1e-24", "DD-r²SCAN": "under 1e-24", "HISS": "under 1e-24", "r²SCAN": 3.6e-24}, "in_HSE06": {"coupling_eV_per_u½Å": 0.0072, "coupling_taken_at": "Al_Si–Cu_i(-2)", "Sommerfeld_factor_at_300_K": 3.5e-05}}, "hole_capture": {"reaction": "Al_Si–Cu_i(-2) + h⁺ → Al_Si–Cu_i(-1)", "centre": "attractive", "energy_released_eV": {"HSE06": 4.62, "DD-r²SCAN": 6.49, "HISS": 5.38, "r²SCAN": 3.79}, "barrier_rests_on_an_extended_curve_in": "HSE06", "barrier_on_the_curves_eV": {"HSE06": "over 2.5", "DD-r²SCAN": "over 2.5", "HISS": "over 2.5", "r²SCAN": "not found, as too few points count"}, "Marcus's_barrier_eV": {"HSE06": 2.18, "DD-r²SCAN": "over 2.5", "HISS": "over 2.5", "r²SCAN": 1.34}, "emitted_light_eV": {"HSE06": 3.43, "DD-r²SCAN": 5.24, "HISS": 4.08, "r²SCAN": 2.68}, "its_width_at_0_K_eV": {"HSE06": 0.52, "DD-r²SCAN": 0.52, "HISS": 0.52, "r²SCAN": 0.51}, "absorbed_light_that_frees_the_carrier_eV": {"HSE06": 5.99, "DD-r²SCAN": 7.89, "HISS": 6.86, "r²SCAN": 5.12}, "doubts_on_the_cross_section": "In HSE06 the capture releases over three times its relaxation energy, where one vibration gives far too little, and other routes usually take over. An attractive centre often captures much faster through its hydrogen-like states.", "direct_multiphonon_cross_section_at_300_K_cm²": {"HSE06": "under 1e-24", "DD-r²SCAN": "under 1e-24", "HISS": "under 1e-24"}, "in_HSE06": {"coupling_eV_per_u½Å": 0.0076, "coupling_taken_at": "Al_Si–Cu_i(-2)", "Sommerfeld_factor_at_300_K": 130.0}}, "agreement_between_methods": {"the_level_lies": {"in the gap's upper half": "HSE06, DD-r²SCAN, HISS and r²SCAN"}, "the_lower_barrier_on_the_curves_is": {"the electron's": "HSE06, DD-r²SCAN and HISS"}, "the_electron's_capture_is": {"inverted": "HSE06, DD-r²SCAN, HISS and r²SCAN"}, "the_hole's_capture_is": {"inverted": "HSE06, DD-r²SCAN, HISS and r²SCAN"}, "range_of_λ_among_the_hybrids_as_percent_of_its_mean": 8}, "atoms_in_HSE06": {"orbital_that_takes_the_carrier": "By Löwdin's projections at x = 0.5 and one k-point, which can make like atoms differ, it has 50% on Cu1 (mostly d) and 29% on Si2 (mostly p), and 1% on the half of the atoms that is furthest from the defect.", "bonds_and_near_distances_that_change_most_Å_from_-1_to_-2": ["O8–Cu1 2.119 → 2.855", "Si2–Cu1 2.369 → 2.200", "Si2–O9 1.621 → 1.667", "Si2–O10 1.625 → 1.671", "Si2–O12 1.628 → 1.671", "Si4–O8 1.650 → 1.611"], "columns": "atom | place at x = 0, in Å from the defect's middle | move to x = 1, in Å | moments at x = 0 and 1, in μB | Bader charges likewise", "nearest_atoms": ["O1 | 2.22 -0.92 -0.60 | -0.10 -0.18 -0.10 | 0.00 0.00 | -1.67 -1.68", "Cu1 | -1.62 0.84 0.40 | 0.30 0.03 0.24 | 0.48 0.00 | 0.63 0.24", "Al1 | -0.89 -1.84 -1.52 | -0.01 -0.04 -0.02 | 0.00 0.00 | 2.59 2.59", "Si1 | 1.07 -0.13 0.08 | -0.01 -0.09 -0.06 | 0.01 0.00 | 3.33 3.33", "Si2 | -1.08 2.44 2.06 | 0.01 0.07 0.03 | 0.26 0.00 | 2.62 2.32", "O2 | -0.45 -0.57 -0.34 | -0.01 -0.07 -0.02 | 0.03 0.00 | -1.61 -1.64", "O3 | 1.08 1.46 -0.25 | 0.14 -0.12 -0.10 | 0.01 0.00 | -1.68 -1.69", "O4 | 1.09 -0.24 1.72 | 0.09 -0.05 -0.06 | 0.01 0.00 | -1.68 -1.68", "O5 | 0.54 -2.35 -2.31 | -0.03 -0.04 -0.07 | 0.00 0.00 | -1.68 -1.68", "O6 | -1.61 -3.15 -0.68 | 0.01 -0.08 -0.04 | 0.00 0.00 | -1.68 -1.68", "O7 | -2.00 -1.10 -2.61 | -0.03 -0.05 0.00 | 0.00 0.00 | -1.68 -1.68", "Si3 | 3.68 -1.67 -1.30 | -0.01 -0.04 0.04 | 0.00 0.00 | 3.37 3.36", "O8 | -3.59 1.18 -0.30 | -0.30 -0.12 -0.29 | 0.03 0.00 | -1.64 -1.69", "O9 | 0.42 2.68 2.63 | 0.04 0.13 0.05 | 0.03 0.00 | -1.67 -1.68", "O10 | -1.56 3.85 1.42 | 0.01 0.18 0.17 | 0.05 0.00 | -1.67 -1.69", "O11 | 4.58 -0.59 -0.47 | -0.20 -0.11 0.29 | 0.00 0.00 | -1.68 -1.68", "O12 | -1.97 2.04 3.36 | 0.10 0.19 0.17 | 0.04 0.00 | -1.67 -1.69", "Si4 | -4.78 0.48 0.60 | -0.09 -0.03 -0.07 | 0.00 0.00 | 3.35 3.35"]}, "curves_in_HSE06": {"columns": "x | Q in u½Å | the cell's energy in eV above its own minimum, of Al_Si–Cu_i(-1) | of Al_Si–Cu_i(-2). Brackets mark a point that the curve leaves out, as one charge's electrons are changing their state there or before it, and a dash one that wasn't obtained.", "points": ["-0.85 | -5.56 | 2.669 | 5.548", "-0.69 | -4.51 | 1.464 | 4.031", "-0.51 | -3.31 | 0.646 | 2.824", "-0.35 | -2.28 | 0.261 | 2.089", "0.00 | 0.00 | 0.000 | 1.040", "0.25 | 1.64 | 0.079 | 0.577", "0.50 | 3.27 | 0.267 | 0.262", "0.75 | 4.91 | 0.526 | 0.069", "1.00 | 6.54 | 0.853 | 0.000", "1.36 | 8.91 | 1.502 | 0.172", "1.66 | 10.88 | 2.292 | 0.635", "1.95 | 12.77 | 3.345 | 1.431", "2.24 | 14.64 | (4.735) | 2.628"]}, "host_crystal": {"primitive_cell_Å": ["4.9192 0.0000 0.0000", "-2.4596 4.2602 0.0000", "0.0000 0.0000 5.4160"], "supercell_matrix": [[-2, 1, 0], [-2, -3, 0], [2, 1, 2]], "nearest_image_Å": 13, "means_over_directions_in_r²SCAN": {"optical_permittivity": 2.4, "static_permittivity": 4.5, "mean_longitudinal_optical_phonon_meV": 124}, "masses_of_one_band_and_valley_in_HSE06": {"electron": {"density_of_states": 0.49, "harmonic_mean": 0.49}, "hole": {"density_of_states": 4.2, "harmonic_mean": 3.0}}}, "notes_on_the_results": {"notes_with_values_in_HSE06_unless_they_name_another_method": ["This Al_Si–Cu_i(-1) lies 1.64 eV above the lowest that was found at that charge, and so is metastable. The level between the two charges' lowest states is at 6.26 eV from the valence band's edge.", "Al_Si–Cu_i(-1) is never the lowest charge (a negative U), by at least 0.53 eV: 0 and -2 are equal at 6.79 eV from the valence band's edge.", "In the search for starts this pair at -2 lay above its separated parts at every Fermi level, so there it isn't bound, and would last only while they can't move.", "A level that involves a strongly relaxed state can depend on the cell. "]}, "run_times": ["HSE06 relaxation and search for lower electronic states in our DFT code, 4 runs (145 atoms): 18 to 30 s each on one H100.", "HSE06 in our DFT code: both charges' relaxations, the points of both curves, and the searches for lower electronic states (145 atoms): 161 s on one H100.", "HSE06 relaxation of the perfect supercell, and band edges in the primitive cell, in our DFT code (144 atoms): 15 s on one H200.", "HSE06 electron–phonon couplings with the band edges in our DFT code (145 atoms): 118 s on one H100.", "DD-r²SCAN in our DFT code: both charges' relaxations, the points of both curves, and the searches for lower electronic states (145 atoms): 287 s on one H100.", "DD-r²SCAN relaxation of the perfect supercell, and band edges in the primitive cell, in our DFT code (144 atoms): 14 s on one H200.", "HISS in our DFT code: both charges' relaxations, the points of both curves, and the searches for lower electronic states (145 atoms): 261 s on one H100.", "HISS relaxation of the perfect supercell, and band edges in the primitive cell, in our DFT code (144 atoms): 24 s on one H200.", "r²SCAN in our DFT code: both charges' relaxations, the points of both curves, and the searches for lower electronic states (145 atoms): 728 s on 32 vCPUs (AMD EPYC 9755).", "r²SCAN relaxation of the perfect supercell, and band edges in the primitive cell, in our DFT code (144 atoms): 10 s on 32 vCPUs (AMD EPYC)."]}